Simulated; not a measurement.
{"formula": "Sc6PTe5", "space_group": "C2/m", "property": "magnetic moments under pressure", "method": {"name": "r²SCAN, from cells of slightly less and more volume with the shape and atoms relaxed, at 0 K", "program": "dft", "known_error": "In our tests of r²SCAN on three strongly magnetic metals, the net moment's fall with pressure was within 12% of the measured one in two of them, but three times too small in YFe₂, and in 29 crystals whose d ln m/d ln V was 1 or more, another meta-GGA found no magnetic order in half, and typically differed by a factor of two in the rest."}, "notes": ["The values leave out spin–orbit coupling."], "caution": "The crystal's structure or ground state is in some doubt; see the notes after the results.", "values": {"log_moment_slope_with_log_volume": 6.35, "hydrostatic_bulk_modulus_GPa": 63.8}, "structure": {"cell": {"a": 7.133, "b": 12.353, "c": 7.096, "beta": 109.42}, "sites": [["Sc", "4i", 0.2115, 0, 0.7725], ["Sc", "8j", 0.2173, 0.1443, 0.2212], ["P", "2a", 0, 0, 0], ["Te", "2d", 0, 0.5, 0.5], ["Te", "4g", 0, 0.3347, 0], ["Te", "4h", 0, 0.1753, 0.5]], "relaxed_in": "r²SCAN", "starting_structure": "a guess, made by putting other elements into another crystal's structure, and relaxing or resizing it with learned potentials"}, "ground_state": {"method": "r²SCAN", "program": "dft", "energy_above_hull_meV_per_atom": 13, "magnetic_order": "ferromagnetic", "kind_of_order_is_decided_in_this_method": false}, "notes_on_the_results": {"notes": ["With 2% less and more volume (steps of 0.02 in ln V), and the shape and atoms relaxed, in the same magnetic order, the pressure changes by +1.33 and −1.22 GPa, which is a bulk modulus of 63.8 GPa. Each 1% of volume changes a by 0.33%, b by 0.35% and c by 0.32%, and the angles too.", "The integral of the spin density's size, which is 0.07 μB per atom, changes by −15.62% when squeezed and by +9.76% when stretched, so d ln m/d ln V is 6.35. The net moment changes by −0.121 and +0.075 μB per formula unit.", "The remaining notes are on the crystal's structure and ground state.", "The magnetic order is undecided, since no order with opposed spins was tried. DFT often gives a metal weak moments that the real one lacks, so this one's may not be real."]}, "run_times": {"this_property": ["r²SCAN relaxation in a fixed cell, 7 runs (12 atoms, 288 k-points, spin-polarised): from 58 s to 2.0 min (both of those: 4 steps) on 16 vCPUs, summing to 11 min."]}}